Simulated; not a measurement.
{"material": "amorphous SiO₂/largely crystalline HfO₂ with an oxide layer of 50% Mo and 50% Ta", "family": "dipole layers between amorphous silica and largely crystalline hafnia", "design": {"dopant": "Mo", "codopant": "Ta", "share": 50}, "added_cations_1e14_per_cm2": {"Mo": 3.63, "Ta": 3.63}, "method": "Learned potentials made this structure. NEP89 quenched the two films, and PET-MAD relaxed them, and then, with every mass set to 25 u, melted the middle of the stack at 5000 K, held it at 3200 K for 4.5 ps, cooled it to 1400 K in 9 ps and then to 100 K, and relaxed it. r²SCAN at 500 eV (PAW, Γ point, dipole correction) then relaxed it for up to 12 steps, towards 0.12 eV/Å. Atoms tagged 0 stayed where the potentials put them, and those tagged 2 moved as one body. The undoped stacks' and crystalline oxides' values were calculated beforehand in the DFT code, with the same PAW files. A threshold shift is the vacuum step of a blank, which is the same stack with a layer of HfO₂, less this stack's.", "check_against_measurements": "This method missed its check: for six elements, differences between mean shifts were 0.32 V off, where 0.25 was allowed and predicting no change gives 0.44. That supports a large change's direction, and not its size. The other quantities are unchecked. No measured shift was compared for Mo.", "limits": "There is no silicon channel, gate metal or fixed charge, and the layer was put at the interface by hand. The potentials have no explicit long-range electrostatics. PET-MAD's energies favour large dipoles more than r²SCAN's do, so it probably exaggerates differences between layers. The slab's free faces can set its gap. The melt's height is fixed by an assumed volume for each oxide, which the added thickness mostly repeats.", "note": "This is one small glass. Its step scatters from glass to glass by 0.6 to 1.2 V, depending on the layer, so only the mean of many is a prediction. A state's shares are as the DFT code divides it among the atoms, and another division would give other shares.", "zero_of_the_shifts": "The blank only adds HfO₂ to HfO₂, which should shift nothing, yet its vacuum step lies 0.26 ± 0.05 V from that of the stack with no layer, for an unknown cause. So the zero of these shifts is unsure by about that much, and those from the blank were mostly more negative than the measured ones.", "threshold_shift_of_all_cells_V": {"mean": -0.344, "standard_error": 0.074, "cells": 125, "mean_from_the_stack_with_no_layer": -0.078}, "r2SCAN": {"vacuum_step_hafnia_less_silica_eV": -2.159, "slab_gap_eV": 2.175, "highest_filled_state_shares": {"Si": 0.05, "O": 0.94, "Hf": 0.0, "Mo": 0.01, "Ta": 0.0}, "lowest_empty_state_shares": {"Si": 0.01, "O": 0.36, "Hf": 0.02, "Mo": 0.56, "Ta": 0.05}, "threshold_shift_V": 0.076, "largest_force_left_eV_per_angstrom": 0.264, "dopants": {"Mo": {"effective_coordination_number": 4.36, "oxygen_bond_angstrom": 1.814, "share_of_its_oxygens_on_Si": 0.37, "share_of_its_oxygens_on_Hf": 0.37}, "Ta": {"effective_coordination_number": 5.03, "oxygen_bond_angstrom": 1.931, "share_of_its_oxygens_on_Si": 0.21, "share_of_its_oxygens_on_Hf": 0.58}}, "Si_O_Si_bridges": 43, "oxygens_on_one_Si": 11, "O_O_bonds": 0}, "structure_from_the_learned_potentials": {"cell_angstrom": [10.5, 10.5, 30.0], "elements": "Si Si Si O O Si O Si O O O O O Si O Si O Si O O O Si O O Si O O O O O Si Si Si O Si Si O Si O O O O Si O Si O O O O O Si Si O O O Si Si O O O Si O O Si O O O O O O O O Hf O O O Hf O O O O O O O O O O O Hf Hf O O O O Hf O Hf Hf Hf Hf Hf O O O O Hf O Hf O Hf Hf O O O O Hf O O Hf O Hf Hf Hf O O Hf Hf O Hf Hf O O O O Hf O O O O O O O O O O Mo O Mo Ta Ta O Ta O O O O O Ta O O O Mo O O O O O O O O O O Mo O", "tags": "100000100111101010100010000011111100110000011010001111111110111101101000122212212212222111111221112121211212122211211122211221112212212111221221111111111111111111111111111111", "positions_angstrom": [[5.857, 7.38, 12.987], [4.351, 6.326, 8.617], [2.448, 8.462, 7.768], [2.838, 4.144, 5.928], [7.627, 9.33, 5.07], [5.653, 1.527, 7.517], [5.134, 0.641, 8.695], [7.677, 0.293, 5.765], [6.146, 0.677, 6.198], [4.125, 6.456, 15.562], [3.805, 8.267, 17.57], [3.776, 6.292, 10.145], [3.433, 9.1, 10.477], [7.079, 5.138, 5.87], [7.378, 9.766, 10.543], [1.261, 4.443, 6.178], [1.722, 3.689, 10.129], [0.442, 7.311, 6.119], [4.902, 0.372, 11.003], [1.574, 8.473, 6.385], [0.241, 3.421, 5.377], [9.214, 2.897, 5.693], [7.302, 4.177, 10.829], [8.537, 1.519, 5.034], [8.112, 7.9, 5.7], [5.745, 7.101, 8.459], [7.882, 7.853, 7.321], [10.353, 6.924, 7.57], [9.703, 3.666, 9.7], [9.8, 10.284, 11.552], [0.106, 7.462, 9.08], [8.957, 9.968, 10.211], [7.801, 5.714, 11.205], [0.381, 6.041, 9.839], [7.291, 6.694, 8.31], [4.309, 4.074, 6.607], [5.519, 8.578, 11.907], [6.802, 0.372, 14.53], [3.362, 9.729, 8.116], [4.557, 2.524, 6.919], [8.149, 4.062, 5.309], [8.451, 0.153, 7.182], [8.473, 1.536, 8.051], [9.527, 8.57, 9.612], [3.895, 0.06, 9.566], [7.405, 5.312, 7.462], [1.462, 8.31, 9.05], [3.285, 7.091, 7.682], [7.002, 2.208, 8.121], [9.685, 7.836, 5.266], [6.153, 10.077, 11.553], [8.869, 3.686, 11.082], [7.888, 6.542, 9.806], [4.388, 6.669, 12.789], [9.027, 2.359, 11.955], [10.128, 1.189, 12.263], [2.236, 2.351, 10.871], [9.084, 0.901, 9.42], [1.083, 1.742, 11.848], [4.376, 4.826, 8.041], [3.852, 3.194, 13.316], [7.04, 6.515, 12.355], [3.398, 2.951, 11.82], [0.568, 4.489, 9.342], [0.984, 4.418, 7.798], [2.746, 1.203, 9.863], [6.79, 0.149, 12.936], [9.368, 2.627, 7.291], [9.996, 0.872, 13.832], [7.318, 6.586, 5.136], [1.026, 5.926, 5.54], [5.529, 4.662, 5.681], [1.246, 9.722, 20.868], [3.776, 6.404, 23.144], [6.264, 1.158, 24.903], [3.776, 9.904, 23.145], [6.693, 2.897, 20.858], [6.306, 6.405, 22.946], [1.059, 6.4, 22.967], [5.183, 4.586, 21.32], [6.263, 4.656, 24.9], [3.464, 1.15, 24.963], [2.511, 4.729, 21.363], [8.703, 8.152, 24.966], [1.018, 4.651, 24.923], [6.264, 8.161, 24.896], [9.033, 2.897, 23.151], [10.436, 8.118, 21.357], [6.637, 9.948, 20.894], [4.004, 8.366, 19.532], [5.369, 9.862, 19.335], [7.614, 4.764, 21.087], [7.965, 9.963, 19.247], [6.305, 9.911, 22.942], [2.315, 6.401, 24.546], [7.857, 1.132, 21.057], [1.205, 6.211, 20.841], [0.694, 3.879, 17.479], [10.151, 1.149, 23.446], [9.308, 1.145, 19.496], [7.556, 9.902, 24.531], [10.221, 6.441, 19.464], [1.06, 9.902, 22.965], [5.474, 3.56, 13.19], [10.273, 4.56, 21.166], [2.315, 2.9, 24.546], [5.383, 2.981, 19.295], [10.148, 4.649, 23.449], [5.149, 8.239, 21.331], [7.556, 6.402, 24.533], [2.315, 9.902, 24.547], [9.033, 9.9, 23.149], [1.692, 4.713, 19.154], [2.923, 10.256, 19.929], [6.308, 2.9, 22.943], [1.258, 3.073, 20.756], [10.352, 2.84, 15.878], [2.99, 2.499, 19.991], [7.556, 2.898, 24.532], [3.463, 8.151, 24.962], [4.894, 4.654, 23.427], [3.869, 4.452, 19.721], [6.355, 6.441, 20.843], [1.06, 2.896, 22.964], [3.779, 2.903, 23.147], [9.119, 8.173, 19.558], [4.345, 1.162, 19.271], [6.323, 8.546, 16.928], [4.894, 8.155, 23.425], [4.896, 1.154, 23.426], [3.282, 9.26, 15.091], [1.019, 8.153, 24.923], [8.702, 4.648, 24.964], [8.915, 8.461, 17.567], [10.149, 8.152, 23.448], [5.271, 1.16, 21.241], [8.308, 3.008, 19.495], [10.46, 9.814, 19.414], [1.02, 1.153, 24.923], [8.706, 1.148, 24.965], [0.218, 1.188, 21.198], [9.033, 6.401, 23.154], [3.462, 4.653, 24.961], [6.696, 0.702, 17.547], [8.039, 10.118, 15.336], [7.611, 9.765, 17.207], [9.313, 0.7, 17.367], [3.17, 4.81, 16.098], [3.38, 0.611, 15.584], [8.896, 4.941, 19.548], [2.285, 7.853, 20.456], [10.168, 1.07, 15.703], [0.353, 2.479, 18.96], [6.049, 7.952, 14.44], [7.643, 4.849, 14.723], [7.691, 6.38, 19.2], [9.223, 5.144, 11.805], [4.648, 8.182, 15.884], [9.403, 4.611, 17.769], [1.595, 5.533, 16.425], [4.723, 6.416, 19.611], [6.537, 3.585, 14.696], [3.607, 1.817, 14.16], [2.488, 3.154, 16.469], [3.944, 4.909, 17.694], [3.202, 4.37, 14.197], [5.362, 3.78, 15.931], [5.365, 0.081, 15.196], [1.444, 0.54, 15.853], [7.66, 8.141, 21.004], [3.85, 0.944, 17.318], [7.349, 1.924, 14.776], [3.459, 7.586, 11.419], [1.909, 7.479, 12.011]]}, "structure_after_r2SCAN": {"cell_angstrom": [10.5, 10.5, 30.0], "elements": "Si Si Si O O Si O Si O O O O O Si O Si O Si O O O Si O O Si O O O O O Si Si Si O Si Si O Si O O O O Si O Si O O O O O Si Si O O O Si Si O O O Si O O Si O O O O O O O O Hf O O O Hf O O O O O O O O O O O Hf Hf O O O O Hf O Hf Hf Hf Hf Hf O O O O Hf O Hf O Hf Hf O O O O Hf O O Hf O Hf Hf Hf O O Hf Hf O Hf Hf O O O O Hf O O O O O O O O O O Mo O Mo Ta Ta O Ta O O O O O Ta O O O Mo O O O O O O O O O O Mo O", "tags": "100000100111101010100010000011111100110000011010001111111110111101101000122212212212222111111221112121211212122211211122211221112212212111221221111111111111111111111111111111", "positions_angstrom": [[5.815, 7.24, 13.039], [4.351, 6.326, 8.617], [2.448, 8.462, 7.768], [2.838, 4.144, 5.928], [7.627, 9.33, 5.07], [5.653, 1.527, 7.517], [5.202, 0.597, 8.702], [7.677, 0.293, 5.765], [6.146, 0.677, 6.198], [4.434, 5.99, 15.783], [4.222, 7.638, 17.861], [3.819, 6.308, 10.167], [3.548, 9.072, 10.441], [7.079, 5.138, 5.87], [7.433, 9.676, 10.703], [1.261, 4.443, 6.178], [1.891, 3.72, 10.108], [0.442, 7.311, 6.119], [5.014, 0.345, 11.071], [1.574, 8.473, 6.385], [0.241, 3.421, 5.377], [9.214, 2.897, 5.693], [7.4, 4.04, 10.812], [8.537, 1.519, 5.034], [8.112, 7.9, 5.7], [5.745, 7.101, 8.459], [7.882, 7.853, 7.321], [10.353, 6.924, 7.57], [9.866, 3.575, 9.806], [9.865, 10.3, 11.559], [0.117, 7.447, 9.086], [8.973, 9.95, 10.255], [7.787, 5.614, 11.168], [0.417, 6.022, 9.838], [7.291, 6.694, 8.31], [4.309, 4.074, 6.607], [5.489, 8.544, 12.075], [7.096, 0.299, 14.706], [3.362, 9.729, 8.116], [4.557, 2.524, 6.919], [8.149, 4.062, 5.309], [8.451, 0.153, 7.182], [8.473, 1.536, 8.051], [9.536, 8.55, 9.639], [3.969, 0.029, 9.579], [7.405, 5.312, 7.462], [1.465, 8.307, 9.052], [3.285, 7.091, 7.682], [7.002, 2.208, 8.121], [9.685, 7.836, 5.266], [6.205, 10.016, 11.703], [8.976, 3.642, 11.15], [7.891, 6.48, 9.796], [4.305, 6.627, 12.875], [9.142, 2.359, 12.112], [10.262, 1.166, 12.311], [2.345, 2.362, 10.865], [9.021, 0.879, 9.443], [1.154, 1.768, 11.792], [4.376, 4.826, 8.041], [4.065, 2.714, 13.34], [6.877, 6.349, 12.25], [3.494, 2.894, 11.868], [0.664, 4.471, 9.365], [0.984, 4.418, 7.798], [2.846, 1.192, 9.882], [6.887, -0.031, 13.131], [9.368, 2.627, 7.291], [10.324, 0.738, 13.869], [7.318, 6.586, 5.136], [1.026, 5.926, 5.54], [5.529, 4.662, 5.681], [1.785, 9.086, 21.084], [4.381, 5.768, 23.386], [6.869, 0.522, 25.145], [4.382, 9.267, 23.388], [7.277, 2.277, 21.099], [6.911, 5.768, 23.188], [1.664, 5.764, 23.209], [5.77, 3.968, 21.56], [6.868, 4.019, 25.142], [4.069, 0.514, 25.206], [3.083, 4.114, 21.585], [9.308, 7.516, 25.208], [1.623, 4.014, 25.165], [6.868, 7.524, 25.138], [9.638, 2.261, 23.394], [10.995, 7.494, 21.597], [7.216, 9.348, 21.139], [4.549, 7.726, 19.81], [5.934, 9.174, 19.598], [8.212, 4.142, 21.341], [8.497, 9.446, 19.457], [6.91, 9.275, 23.184], [2.92, 5.765, 24.789], [8.468, 0.52, 21.33], [1.751, 5.596, 21.082], [1.329, 3.164, 17.702], [10.756, 0.513, 23.689], [9.884, 0.528, 19.738], [8.161, 9.266, 24.773], [10.78, 5.869, 19.683], [1.665, 9.266, 23.208], [5.712, 2.957, 13.192], [10.855, 3.934, 21.39], [2.92, 2.264, 24.788], [5.962, 2.381, 19.546], [10.753, 4.013, 23.691], [5.739, 7.569, 21.582], [8.161, 5.766, 24.776], [2.92, 9.265, 24.789], [9.638, 9.264, 23.392], [2.255, 4.05, 19.391], [3.516, 9.612, 20.245], [6.913, 2.264, 23.186], [1.873, 2.432, 20.987], [10.774, 2.347, 16.109], [3.599, 1.862, 20.253], [8.161, 2.262, 24.775], [4.068, 7.515, 25.205], [5.5, 4.018, 23.669], [4.447, 3.817, 19.942], [6.932, 5.8, 21.067], [1.665, 2.259, 23.206], [4.384, 2.266, 23.39], [9.617, 7.564, 19.666], [4.954, 0.516, 19.453], [6.601, 8.384, 16.957], [5.498, 7.519, 23.667], [5.501, 0.517, 23.669], [3.806, 9.074, 15.449], [1.624, 7.516, 25.166], [9.307, 4.012, 25.206], [9.081, 7.941, 17.727], [10.754, 7.515, 23.691], [5.883, 0.532, 21.475], [8.891, 2.385, 19.735], [10.996, 9.164, 19.592], [1.625, 0.517, 25.166], [9.311, 0.512, 25.207], [0.799, 0.54, 21.43], [9.638, 5.765, 23.396], [4.067, 4.017, 25.204], [6.993, 0.257, 18.026], [8.282, 9.95, 15.515], [8.009, 9.448, 17.443], [9.685, 0.167, 17.514], [3.748, 4.32, 16.224], [3.692, 0.532, 15.848], [9.5, 4.314, 19.796], [2.834, 7.216, 20.702], [10.475, 0.63, 15.752], [0.97, 1.785, 19.18], [6.155, 7.648, 14.527], [7.857, 4.668, 14.311], [8.255, 5.712, 19.408], [9.229, 5.149, 11.807], [4.947, 7.796, 16.132], [10.086, 3.965, 18.053], [2.107, 4.82, 16.622], [5.313, 5.77, 19.812], [6.897, 3.312, 14.546], [3.685, 1.316, 14.045], [3.078, 2.407, 16.496], [4.415, 4.174, 17.871], [3.608, 3.883, 14.37], [5.848, 3.596, 15.885], [5.696, 0.434, 15.466], [1.72, 0.066, 15.924], [8.242, 7.533, 21.154], [4.154, 0.35, 17.66], [7.883, 1.774, 14.806], [3.492, 7.596, 11.45], [1.918, 7.56, 11.979]]}, "run_times": ["melt and quench of 2 cells with the learned potential PET-MAD, 64 runs (174 atoms): 3,138 to 5,772 s each on 4 vCPUs (AMD EPYC, Intel Xeon).", "r²SCAN relaxation, 128 runs (174 atoms): 139 to 947 s each on 16 vCPUs (AMD EPYC, Intel Xeon).", "HSE06 single point, 4 runs (174 atoms): 534 to 1,585 s each on 16 vCPUs (AMD EPYC, Intel Xeon)."]}